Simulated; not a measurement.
{"material": "amorphous Lu₀.₆B₀.₄O₁.₅ on GaN", "family": "amorphous insulators on GaN and silicon carbide", "design": {"channel": "GaN", "host": "Lu", "guest": "B", "share": 0.4, "nitrogen": 0}, "what": "one periodic stack of amorphous Lu₀.₆B₀.₄O₁.₅ and GaN(0001), with two interfaces", "formula": "Ga120Lu28B18H18N120O78", "method": "Quenched from the melt with the learned potential PET-MAD, and partly relaxed in r²SCAN with the channel's inner planes held. The barriers use this stack's line-up, HSE06 edges for the channel, and dielectric-dependent PBE0 edges for the vibrating glass. The channel is two mirrored halves, whose backs are capped with hydrogen and face each other across a gap.", "check_against_measurements": {"summary": "Barriers for holes were compared with 18 photoemission values from three groups, mostly of simple oxides on GaN. A change of insulator within one group's values was 0.63 eV off, against 1.03 eV for predicting no change, but among the metal oxides alone it was hardly better than predicting no change. Barriers for electrons failed the same check (1.6 eV off, no better than no change), and oxynitrides, the interface's own dipole and the other properties are unchecked.", "properties": {"barrier for holes": {"bar": "missed, with an error in a change of 0.63 eV, where 0.5 was allowed and predicting no change gives 1.03", "least_change_taken_as_resolved": "0.65 eV"}}, "failed": {"barrier for electrons": "an error in a change of 1.63 eV, against a bar of 0.50 and 1.60 for predicting no change"}}, "known_limit": "Against 12 measured cases on GaN and SiC, ten of this method's conduction edges were within about 0.8 eV, as often high as low. MgO's was about 3 eV too low, and that of an oxide of Al and Ti 1.5 eV too high. So a change in the barrier for electrons between insulators was no better than predicting none.", "caveats": ["By our own rule, a cell is partly crystallised if its cations' strongest Bragg peak is over half a perfect crystal's. Glassy ones have 0.15 to 0.4 of it, and some lie between.", "The hybrid's gaps of these glasses can miss those of real films by about 2 eV either way. Silica's is 9.9 eV against a measured 8.9 (Afanas'ev and Stesmans, 2000), and MgO's barriers on GaN are 2.3 eV for holes and 0.1 for electrons, against a measured 1.2 and 2.8 (Supardan and colleagues, 2019)."], "quench_ps": 13.8, "partly_crystallised": false, "strongest_bragg_peak_of_the_cations": 0.208, "barriers_ev": {"electrons": 2.315, "holes": 1.319}, "r2scan_gap_at_one_k_point_ev": 2.395, "largest_force_left_ev_angstrom": 0.066, "structure_from_learned_potential": {"lattice_angstrom": [[9.567, 5.524, 0.0], [-9.567, 5.524, 0.0], [0.0, 0.0, 45.487]], "sites_fractional": [["Ga", 0.9932, 0.5025, 0.6172], ["Ga", 0.1614, 0.8341, 0.6201], ["Ga", 0.0028, 0.0069, 0.6119], ["Ga", 0.1664, 0.3382, 0.6191], ["Ga", 0.3352, 0.6799, 0.616], ["Ga", 0.3328, 0.1706, 0.6169], ["Ga", 0.5015, 0.503, 0.616], ["Ga", 0.6596, 0.8351, 0.6165], ["Ga", 0.5019, 0.0028, 0.6172], ["Ga", 0.6636, 0.3414, 0.6136], ["Ga", 0.8374, 0.6846, 0.6167], ["Ga", 0.8383, 0.1677, 0.6145], ["N", 0.1643, 0.6684, 0.6026], ["N", 0.3329, 0.0013, 0.6046], ["N", 0.1699, 0.1757, 0.602], ["N", 0.3348, 0.5075, 0.6052], ["N", 0.5008, 0.8408, 0.6005], ["N", 0.4952, 0.3355, 0.6014], ["N", 0.6646, 0.6703, 0.6026], ["N", 0.829, 0.997, 0.6013], ["N", 0.6689, 0.1741, 0.6036], ["N", 0.8303, 0.5111, 0.603], ["N", 0.0058, 0.8398, 0.6018], ["N", 0.0025, 0.3393, 0.6027], ["Ga", 0.1666, 0.6673, 0.5601], ["Ga", 0.3329, 0.9992, 0.5607], ["Ga", 0.1681, 0.169, 0.5594], ["Ga", 0.3331, 0.501, 0.5606], ["Ga", 0.5002, 0.8342, 0.5588], ["Ga", 0.4986, 0.3332, 0.5589], ["Ga", 0.6666, 0.6673, 0.5597], ["Ga", 0.8317, 0.9987, 0.5588], ["Ga", 0.6664, 0.1667, 0.5598], ["Ga", 0.834, 0.5022, 0.5597], ["Ga", 0.0016, 0.8332, 0.5592], ["Ga", 0.0014, 0.3349, 0.5599], ["N", 0.0, 0.5, 0.5457], ["N", 0.1667, 0.8333, 0.5457], ["N", 0.0, 0.0, 0.5457], ["N", 0.1667, 0.3333, 0.5457], ["N", 0.3333, 0.6667, 0.5457], ["N", 0.3333, 0.1667, 0.5457], ["N", 0.5, 0.5, 0.5457], ["N", 0.6667, 0.8333, 0.5457], ["N", 0.5, 0.0, 0.5457], ["N", 0.6667, 0.3333, 0.5457], ["N", 0.8333, 0.6667, 0.5457], ["N", 0.8333, 0.1667, 0.5457], ["Ga", 0.0, 0.5, 0.5026], ["Ga", 0.1667, 0.8333, 0.5026], ["Ga", 0.0, 0.0, 0.5026], ["Ga", 0.1667, 0.3333, 0.5026], ["Ga", 0.3333, 0.6667, 0.5026], ["Ga", 0.3333, 0.1667, 0.5026], ["Ga", 0.5, 0.5, 0.5026], ["Ga", 0.6667, 0.8333, 0.5026], ["Ga", 0.5, 0.0, 0.5026], ["Ga", 0.6667, 0.3333, 0.5026], ["Ga", 0.8333, 0.6667, 0.5026], ["Ga", 0.8333, 0.1667, 0.5026], ["N", 0.1667, 0.6667, 0.4886], ["N", 0.3333, 1.0, 0.4886], ["N", 0.1667, 0.1667, 0.4886], ["N", 0.3333, 0.5, 0.4886], ["N", 0.5, 0.8333, 0.4886], ["N", 0.5, 0.3333, 0.4886], ["N", 0.6667, 0.6667, 0.4886], ["N", 0.8333, 1.0, 0.4886], ["N", 0.6667, 0.1667, 0.4886], ["N", 0.8333, 0.5, 0.4886], ["N", 0.0, 0.8333, 0.4886], ["N", 1.0, 0.3333, 0.4886], ["Ga", 0.1667, 0.6667, 0.4455], ["Ga", 0.3333, 1.0, 0.4455], ["Ga", 0.1667, 0.1667, 0.4455], ["Ga", 0.3333, 0.5, 0.4455], ["Ga", 0.5, 0.8333, 0.4455], ["Ga", 0.5, 0.3333, 0.4455], ["Ga", 0.6667, 0.6667, 0.4455], ["Ga", 0.8333, 1.0, 0.4455], ["Ga", 0.6667, 0.1667, 0.4455], ["Ga", 0.8333, 0.5, 0.4455], ["Ga", 0.0, 0.8333, 0.4455], ["Ga", 1.0, 0.3333, 0.4455], ["N", 0.0, 0.5, 0.4315], ["N", 0.1667, 0.8333, 0.4315], ["N", 0.0, 0.0, 0.4315], ["N", 0.1667, 0.3333, 0.4315], ["N", 0.3333, 0.6667, 0.4315], ["N", 0.3333, 0.1667, 0.4315], ["N", 0.5, 0.5, 0.4315], ["N", 0.6667, 0.8333, 0.4315], ["N", 0.5, 0.0, 0.4315], ["N", 0.6667, 0.3333, 0.4315], ["N", 0.8333, 0.6667, 0.4315], ["N", 0.8333, 0.1667, 0.4315], ["Ga", 0.0, 0.5, 0.3884], ["Ga", 0.1667, 0.8333, 0.3884], ["Ga", 0.0, 0.0, 0.3884], ["Ga", 0.1667, 0.3333, 0.3884], ["Ga", 0.3333, 0.6667, 0.3884], ["Ga", 0.3333, 0.1667, 0.3884], ["Ga", 0.5, 0.5, 0.3884], ["Ga", 0.6667, 0.8333, 0.3884], ["Ga", 0.5, 0.0, 0.3884], ["Ga", 0.6667, 0.3333, 0.3884], ["Ga", 0.8333, 0.6667, 0.3884], ["Ga", 0.8333, 0.1667, 0.3884], ["N", 0.1667, 0.6667, 0.3744], ["N", 0.3333, 1.0, 0.3744], ["N", 0.1667, 0.1667, 0.3744], ["N", 0.3333, 0.5, 0.3744], ["N", 0.5, 0.8333, 0.3744], ["N", 0.5, 0.3333, 0.3744], ["N", 0.6667, 0.6667, 0.3744], ["N", 0.8333, 1.0, 0.3744], ["N", 0.6667, 0.1667, 0.3744], ["N", 0.8333, 0.5, 0.3744], ["N", 0.0, 0.8333, 0.3744], ["N", 1.0, 0.3333, 0.3744], ["H", 0.3333, 1.0, 0.3519], ["H", 0.1667, 0.1667, 0.3519], ["H", 0.3333, 0.5, 0.3519], ["H", 0.5, 0.8333, 0.3519], ["H", 0.6667, 0.6667, 0.3519], ["H", 0.6667, 0.1667, 0.3519], ["H", 0.8333, 0.5, 0.3519], ["H", 0.0, 0.8333, 0.3519], ["H", 1.0, 0.3333, 0.3519], ["Ga", 0.0057, 0.4977, 0.9974], ["Ga", 0.162, 0.8299, 0.0006], ["Ga", 0.0002, 0.9949, 0.0024], ["Ga", 0.1728, 0.3292, 0.9981], ["Ga", 0.3374, 0.6684, 0.003], ["Ga", 0.3288, 0.1561, 0.0016], ["Ga", 0.5037, 0.5055, 0.0008], ["Ga", 0.6726, 0.8302, 0.9984], ["Ga", 0.4992, 0.9912, 0.0017], ["Ga", 0.6594, 0.3275, 0.9979], ["Ga", 0.8354, 0.6636, 0.0043], ["Ga", 0.833, 0.1643, 0.9984], ["N", 0.1668, 0.6655, 0.0139], ["N", 0.3326, 0.9915, 0.0146], ["N", 0.1655, 0.1633, 0.0146], ["N", 0.3335, 0.4991, 0.0143], ["N", 0.5071, 0.8304, 0.0151], ["N", 0.4955, 0.3312, 0.0137], ["N", 0.6694, 0.6659, 0.0156], ["N", 0.8345, 0.9996, 0.0139], ["N", 0.6645, 0.1635, 0.0132], ["N", 0.8336, 0.4911, 0.0124], ["N", 0.0011, 0.831, 0.017], ["N", 0.0035, 0.3305, 0.012], ["Ga", 0.1658, 0.6663, 0.057], ["Ga", 0.333, 0.9986, 0.0575], ["Ga", 0.1665, 0.1669, 0.0573], ["Ga", 0.3331, 0.4991, 0.0572], ["Ga", 0.5018, 0.8332, 0.0576], ["Ga", 0.5, 0.3334, 0.0567], ["Ga", 0.6665, 0.6672, 0.0578], ["Ga", 0.8329, 0.9999, 0.0567], ["Ga", 0.667, 0.1668, 0.0565], ["Ga", 0.8335, 0.4975, 0.0564], ["Ga", 0.0007, 0.8337, 0.0586], ["Ga", 0.0007, 0.3329, 0.0558], ["N", 0.0, 0.5, 0.0712], ["N", 0.1667, 0.8333, 0.0712], ["N", 0.0, 0.0, 0.0712], ["N", 0.1667, 0.3333, 0.0712], ["N", 0.3333, 0.6667, 0.0712], ["N", 0.3333, 0.1667, 0.0712], ["N", 0.5, 0.5, 0.0712], ["N", 0.6667, 0.8333, 0.0712], ["N", 0.5, 0.0, 0.0712], ["N", 0.6667, 0.3333, 0.0712], ["N", 0.8333, 0.6667, 0.0712], ["N", 0.8333, 0.1667, 0.0712], ["Ga", 0.0, 0.5, 0.1142], ["Ga", 0.1667, 0.8333, 0.1142], ["Ga", 0.0, 0.0, 0.1142], ["Ga", 0.1667, 0.3333, 0.1142], ["Ga", 0.3333, 0.6667, 0.1142], ["Ga", 0.3333, 0.1667, 0.1142], ["Ga", 0.5, 0.5, 0.1142], ["Ga", 0.6667, 0.8333, 0.1142], ["Ga", 0.5, 0.0, 0.1142], ["Ga", 0.6667, 0.3333, 0.1142], ["Ga", 0.8333, 0.6667, 0.1142], ["Ga", 0.8333, 0.1667, 0.1142], ["N", 0.1667, 0.6667, 0.1283], ["N", 0.3333, 1.0, 0.1283], ["N", 0.1667, 0.1667, 0.1283], ["N", 0.3333, 0.5, 0.1283], ["N", 0.5, 0.8333, 0.1283], ["N", 0.5, 0.3333, 0.1283], ["N", 0.6667, 0.6667, 0.1283], ["N", 0.8333, 1.0, 0.1283], ["N", 0.6667, 0.1667, 0.1283], ["N", 0.8333, 0.5, 0.1283], ["N", 0.0, 0.8333, 0.1283], ["N", 1.0, 0.3333, 0.1283], ["Ga", 0.1667, 0.6667, 0.1713], ["Ga", 0.3333, 1.0, 0.1713], ["Ga", 0.1667, 0.1667, 0.1713], ["Ga", 0.3333, 0.5, 0.1713], ["Ga", 0.5, 0.8333, 0.1713], ["Ga", 0.5, 0.3333, 0.1713], ["Ga", 0.6667, 0.6667, 0.1713], ["Ga", 0.8333, 1.0, 0.1713], ["Ga", 0.6667, 0.1667, 0.1713], ["Ga", 0.8333, 0.5, 0.1713], ["Ga", 0.0, 0.8333, 0.1713], ["Ga", 1.0, 0.3333, 0.1713], ["N", 0.0, 0.5, 0.1854], ["N", 0.1667, 0.8333, 0.1854], ["N", 0.0, 0.0, 0.1854], ["N", 0.1667, 0.3333, 0.1854], ["N", 0.3333, 0.6667, 0.1854], ["N", 0.3333, 0.1667, 0.1854], ["N", 0.5, 0.5, 0.1854], ["N", 0.6667, 0.8333, 0.1854], ["N", 0.5, 0.0, 0.1854], ["N", 0.6667, 0.3333, 0.1854], ["N", 0.8333, 0.6667, 0.1854], ["N", 0.8333, 0.1667, 0.1854], ["Ga", 0.0, 0.5, 0.2284], ["Ga", 0.1667, 0.8333, 0.2284], ["Ga", 0.0, 0.0, 0.2284], ["Ga", 0.1667, 0.3333, 0.2284], ["Ga", 0.3333, 0.6667, 0.2284], ["Ga", 0.3333, 0.1667, 0.2284], ["Ga", 0.5, 0.5, 0.2284], ["Ga", 0.6667, 0.8333, 0.2284], ["Ga", 0.5, 0.0, 0.2284], ["Ga", 0.6667, 0.3333, 0.2284], ["Ga", 0.8333, 0.6667, 0.2284], ["Ga", 0.8333, 0.1667, 0.2284], ["N", 0.1667, 0.6667, 0.2425], ["N", 0.3333, 1.0, 0.2425], ["N", 0.1667, 0.1667, 0.2425], ["N", 0.3333, 0.5, 0.2425], ["N", 0.5, 0.8333, 0.2425], ["N", 0.5, 0.3333, 0.2425], ["N", 0.6667, 0.6667, 0.2425], ["N", 0.8333, 1.0, 0.2425], ["N", 0.6667, 0.1667, 0.2425], ["N", 0.8333, 0.5, 0.2425], ["N", 0.0, 0.8333, 0.2425], ["N", 1.0, 0.3333, 0.2425], ["H", 0.3333, 1.0, 0.2649], ["H", 0.1667, 0.1667, 0.2649], ["H", 0.3333, 0.5, 0.2649], ["H", 0.5, 0.8333, 0.2649], ["H", 0.6667, 0.6667, 0.2649], ["H", 0.6667, 0.1667, 0.2649], ["H", 0.8333, 0.5, 0.2649], ["H", 0.0, 0.8333, 0.2649], ["H", 1.0, 0.3333, 0.2649], ["Lu", 0.1881, 0.8406, 0.8518], ["Lu", 0.8378, 0.9979, 0.9325], ["O", 0.823, 0.3871, 0.7399], ["O", 0.3979, 0.6245, 0.7986], ["B", 0.6235, 0.2411, 0.8171], ["Lu", 0.6548, 0.4866, 0.8125], ["O", 0.3505, 0.9331, 0.7716], ["O", 0.8787, 0.2481, 0.7088], ["O", 0.1484, 0.7628, 0.8084], ["O", 0.0439, 0.6811, 0.6513], ["O", 0.6142, 0.3009, 0.9584], ["Lu", 0.3444, 0.4903, 0.8339], ["O", 0.4771, 0.3604, 0.7266], ["B", 0.2551, 0.9221, 0.7502], ["B", 0.3557, 0.8951, 0.8984], ["O", 0.6721, 0.9396, 0.7629], ["O", 0.5321, 0.4904, 0.6575], ["O", 0.8127, 0.1496, 0.9582], ["Lu", 0.8937, 0.8969, 0.8692], ["O", 0.4173, 0.7311, 0.7458], ["Lu", 0.7065, 0.5025, 0.7379], ["O", 0.6753, 0.2952, 0.8971], ["O", 0.0521, 0.5178, 0.9572], ["O", 0.7055, 0.0369, 0.9039], ["O", 0.9186, 0.4372, 0.6569], ["B", 0.4407, 0.3577, 0.7552], ["O", 0.8625, 0.6924, 0.9643], ["Lu", 0.1878, 0.0093, 0.9258], ["B", 0.9001, 0.894, 0.6664], ["B", 0.8034, 0.0552, 0.7605], ["B", 0.694, 0.4233, 0.9046], ["O", 0.8369, 0.5745, 0.7827], ["O", 0.228, 0.4254, 0.8839], ["O", 0.9964, 0.0824, 0.8418], ["O", 0.8578, 0.9189, 0.6926], ["O", 0.1146, 0.8232, 0.9602], ["O", 0.2172, 0.343, 0.9581], ["Lu", 0.5089, 0.9612, 0.7384], ["Lu", 0.988, 0.7986, 0.7962], ["B", 0.977, 0.8228, 0.9534], ["O", 0.48, 0.8311, 0.6983], ["O", 0.4044, 0.8078, 0.9171], ["O", 0.1926, 0.5549, 0.8465], ["Lu", 0.3522, 0.169, 0.81], ["Lu", 0.5757, 0.8583, 0.88], ["B", 0.3921, 0.6799, 0.7147], ["O", 0.4649, 0.3585, 0.8376], ["O", 0.583, 0.2721, 0.7903], ["O", 0.1139, 0.5479, 0.897], ["O", 0.5331, 0.6566, 0.8524], ["Lu", 0.2649, 0.6922, 0.7835], ["O", 0.3249, 0.2492, 0.7674], ["O", 0.8438, 0.1488, 0.6542], ["O", 0.2021, 0.837, 0.9012], ["Lu", 0.995, 0.159, 0.6849], ["Lu", 0.7165, 0.2098, 0.6747], ["O", 0.1473, 0.3025, 0.721], ["O", 0.7149, 0.8825, 0.8431], ["Lu", 0.2138, 0.5026, 0.9353], ["O", 0.7237, 0.8037, 0.9005], ["O", 0.8155, 0.5386, 0.9114], ["O", 0.5954, 0.8077, 0.6557], ["O", 0.5763, 0.4387, 0.905], ["Lu", 0.3271, 0.364, 0.6914], ["Lu", 0.7001, 0.6522, 0.9318], ["O", 0.4465, 0.5919, 0.7068], ["B", 0.2361, 0.0746, 0.6733], ["Lu", 0.216, 0.7782, 0.6867], ["Lu", 0.1713, 0.2085, 0.8733], ["B", 0.0897, 0.1268, 0.8195], ["O", 0.4244, 0.0401, 0.9084], ["O", 0.7532, 0.3479, 0.8263], ["O", 0.1022, 0.0445, 0.7985], ["O", 0.2049, 0.9449, 0.663], ["O", 0.3086, 0.1271, 0.962], ["O", 0.9202, 0.051, 0.7562], ["Lu", 0.0258, 0.6476, 0.9242], ["Lu", 0.663, 0.7069, 0.6906], ["O", 0.5353, 0.4735, 0.7723], ["Lu", 0.1263, 0.1081, 0.7464], ["O", 0.5233, 0.1375, 0.8334], ["O", 0.9952, 0.9592, 0.9619], ["O", 0.8281, 0.7615, 0.6542], ["O", 0.6345, 0.3395, 0.6553], ["B", 0.7834, 0.2433, 0.7324], ["O", 0.3525, 0.7602, 0.6533], ["O", 0.524, 0.5273, 0.9604], ["O", 0.4838, 0.9486, 0.9606], ["O", 0.1271, 0.9073, 0.7555], ["O", 0.6921, 0.8244, 0.9586], ["O", 0.966, 0.8143, 0.9217], ["O", 0.7138, 0.6951, 0.736], ["O", 0.1655, 0.3301, 0.6596], ["B", 0.4181, 0.8204, 0.9475], ["O", 0.6439, 0.1627, 0.7202], ["O", 0.9703, 0.7909, 0.844], ["O", 0.0222, 0.0589, 0.9014], ["O", 0.2575, 0.0638, 0.8525], ["O", 0.087, 0.5066, 0.7696], ["O", 0.1868, 0.1073, 0.6986], ["B", 0.979, 0.5659, 0.6701], ["O", 0.0031, 0.0087, 0.6523], ["Lu", 0.433, 0.3249, 0.9425], ["B", 0.1717, 0.5111, 0.8745], ["B", 0.642, 0.7461, 0.8347], ["Lu", 0.581, 0.7072, 0.7681], ["O", 0.2481, 0.6213, 0.7087], ["B", 0.4961, 0.8503, 0.6658], ["Lu", 0.0623, 0.4486, 0.7243], ["O", 0.8073, 0.1877, 0.7611], ["O", 0.3908, 0.877, 0.8688], ["O", 0.3155, 0.2135, 0.9041], ["O", 0.3021, 0.9251, 0.722], ["O", 0.3298, 0.1935, 0.6577], ["O", 0.0066, 0.5921, 0.6992], ["B", 0.6249, 0.4477, 0.6678], ["Lu", 0.4708, 0.2053, 0.875], ["O", 0.6869, 0.7007, 0.8105], ["Lu", 0.8799, 0.4042, 0.7853], ["Lu", 0.6372, 0.1432, 0.9325], ["O", 0.7053, 0.5222, 0.6906], ["O", 0.3529, 0.6924, 0.9614], ["O", 0.5399, 0.9994, 0.658], ["O", 0.202, 0.2634, 0.8228]]}, "structure_after_r2scan": {"lattice_angstrom": [[9.567, 5.524, 0.0], [-9.567, 5.524, 0.0], [0.0, 0.0, 45.487]], "sites_fractional": [["Ga", 0.9932, 0.5057, 0.6184], ["Ga", 0.1666, 0.8396, 0.6195], ["Ga", 0.0011, 0.0039, 0.612], ["Ga", 0.1652, 0.3357, 0.6193], ["Ga", 0.3342, 0.6772, 0.6157], ["Ga", 0.3326, 0.1693, 0.6168], ["Ga", 0.5015, 0.5014, 0.616], ["Ga", 0.6591, 0.8331, 0.6163], ["Ga", 0.5022, 0.9999, 0.6176], ["Ga", 0.6623, 0.3368, 0.6141], ["Ga", 0.8369, 0.6807, 0.6167], ["Ga", 0.8386, 0.167, 0.6153], ["N", 0.1657, 0.6713, 0.6025], ["N", 0.3363, 0.0032, 0.604], ["N", 0.1686, 0.1731, 0.602], ["N", 0.3342, 0.5051, 0.6051], ["N", 0.5002, 0.8387, 0.6004], ["N", 0.4952, 0.334, 0.6014], ["N", 0.6649, 0.6688, 0.6025], ["N", 0.8288, 0.9962, 0.6012], ["N", 0.6687, 0.171, 0.6036], ["N", 0.8285, 0.5075, 0.6033], ["N", 0.0053, 0.8372, 0.6018], ["N", 0.0025, 0.3406, 0.6034], ["Ga", 0.1666, 0.6677, 0.5602], ["Ga", 0.3336, 0.9996, 0.5606], ["Ga", 0.168, 0.1688, 0.5595], ["Ga", 0.3329, 0.5005, 0.5607], ["Ga", 0.5001, 0.8342, 0.5589], ["Ga", 0.4987, 0.3331, 0.559], ["Ga", 0.6666, 0.6672, 0.5597], ["Ga", 0.8316, 0.9988, 0.5589], ["Ga", 0.6664, 0.1663, 0.56], ["Ga", 0.8337, 0.5018, 0.56], ["Ga", 0.0015, 0.8329, 0.5593], ["Ga", 0.0015, 0.3353, 0.5604], ["N", 0.0, 0.5, 0.5457], ["N", 0.1667, 0.8333, 0.5457], ["N", 0.0, 0.0, 0.5457], ["N", 0.1667, 0.3333, 0.5457], ["N", 0.3333, 0.6667, 0.5457], ["N", 0.3333, 0.1667, 0.5457], ["N", 0.5, 0.5, 0.5457], ["N", 0.6667, 0.8333, 0.5457], ["N", 0.5, 0.0, 0.5457], ["N", 0.6667, 0.3333, 0.5457], ["N", 0.8333, 0.6667, 0.5457], ["N", 0.8333, 0.1667, 0.5457], ["Ga", 0.0, 0.5, 0.5026], ["Ga", 0.1667, 0.8333, 0.5026], ["Ga", 0.0, 0.0, 0.5026], ["Ga", 0.1667, 0.3333, 0.5026], ["Ga", 0.3333, 0.6667, 0.5026], ["Ga", 0.3333, 0.1667, 0.5026], ["Ga", 0.5, 0.5, 0.5026], ["Ga", 0.6667, 0.8333, 0.5026], ["Ga", 0.5, 0.0, 0.5026], ["Ga", 0.6667, 0.3333, 0.5026], ["Ga", 0.8333, 0.6667, 0.5026], ["Ga", 0.8333, 0.1667, 0.5026], ["N", 0.1667, 0.6667, 0.4886], ["N", 0.3333, 1.0, 0.4886], ["N", 0.1667, 0.1667, 0.4886], ["N", 0.3333, 0.5, 0.4886], ["N", 0.5, 0.8333, 0.4886], ["N", 0.5, 0.3333, 0.4886], ["N", 0.6667, 0.6667, 0.4886], ["N", 0.8333, 1.0, 0.4886], ["N", 0.6667, 0.1667, 0.4886], ["N", 0.8333, 0.5, 0.4886], ["N", 0.0, 0.8333, 0.4886], ["N", 1.0, 0.3333, 0.4886], ["Ga", 0.1667, 0.6667, 0.4455], ["Ga", 0.3333, 1.0, 0.4455], ["Ga", 0.1667, 0.1667, 0.4455], ["Ga", 0.3333, 0.5, 0.4455], ["Ga", 0.5, 0.8333, 0.4455], ["Ga", 0.5, 0.3333, 0.4455], ["Ga", 0.6667, 0.6667, 0.4455], ["Ga", 0.8333, 1.0, 0.4455], ["Ga", 0.6667, 0.1667, 0.4455], ["Ga", 0.8333, 0.5, 0.4455], ["Ga", 0.0, 0.8333, 0.4455], ["Ga", 1.0, 0.3333, 0.4455], ["N", 0.0, 0.5, 0.4315], ["N", 0.1667, 0.8333, 0.4315], ["N", 0.0, 0.0, 0.4315], ["N", 0.1667, 0.3333, 0.4315], ["N", 0.3333, 0.6667, 0.4315], ["N", 0.3333, 0.1667, 0.4315], ["N", 0.5, 0.5, 0.4315], ["N", 0.6667, 0.8333, 0.4315], ["N", 0.5, 0.0, 0.4315], ["N", 0.6667, 0.3333, 0.4315], ["N", 0.8333, 0.6667, 0.4315], ["N", 0.8333, 0.1667, 0.4315], ["Ga", 0.0, 0.5, 0.3884], ["Ga", 0.1667, 0.8333, 0.3884], ["Ga", 0.0, 0.0, 0.3884], ["Ga", 0.1667, 0.3333, 0.3884], ["Ga", 0.3333, 0.6667, 0.3884], ["Ga", 0.3333, 0.1667, 0.3884], ["Ga", 0.5, 0.5, 0.3884], ["Ga", 0.6667, 0.8333, 0.3884], ["Ga", 0.5, 0.0, 0.3884], ["Ga", 0.6667, 0.3333, 0.3884], ["Ga", 0.8333, 0.6667, 0.3884], ["Ga", 0.8333, 0.1667, 0.3884], ["N", 0.1667, 0.6667, 0.3744], ["N", 0.3333, 1.0, 0.3744], ["N", 0.1667, 0.1667, 0.3744], ["N", 0.3333, 0.5, 0.3744], ["N", 0.5, 0.8333, 0.3744], ["N", 0.5, 0.3333, 0.3744], ["N", 0.6667, 0.6667, 0.3744], ["N", 0.8333, 1.0, 0.3744], ["N", 0.6667, 0.1667, 0.3744], ["N", 0.8333, 0.5, 0.3744], ["N", 0.0, 0.8333, 0.3744], ["N", 1.0, 0.3333, 0.3744], ["H", 0.3333, 1.0, 0.3519], ["H", 0.1667, 0.1667, 0.3519], ["H", 0.3333, 0.5, 0.3519], ["H", 0.5, 0.8333, 0.3519], ["H", 0.6667, 0.6667, 0.3519], ["H", 0.6667, 0.1667, 0.3519], ["H", 0.8333, 0.5, 0.3519], ["H", 0.0, 0.8333, 0.3519], ["H", 1.0, 0.3333, 0.3519], ["Ga", 0.0056, 0.4971, 0.9974], ["Ga", 0.1613, 0.829, 0.0005], ["Ga", 0.9997, 0.9942, 0.0021], ["Ga", 0.1724, 0.3289, 0.9983], ["Ga", 0.3369, 0.6681, 0.0032], ["Ga", 0.328, 0.1552, 0.0014], ["Ga", 0.5028, 0.5053, 0.0008], ["Ga", 0.672, 0.8296, 0.9985], ["Ga", 0.4985, 0.9904, 0.0016], ["Ga", 0.6583, 0.3265, 0.9978], ["Ga", 0.8349, 0.663, 0.0042], ["Ga", 0.832, 0.1636, 0.9985], ["N", 0.1665, 0.6652, 0.014], ["N", 0.3321, 0.9908, 0.0146], ["N", 0.165, 0.1626, 0.0146], ["N", 0.3332, 0.499, 0.0144], ["N", 0.5068, 0.8302, 0.0152], ["N", 0.4947, 0.3307, 0.0136], ["N", 0.6691, 0.6654, 0.0156], ["N", 0.8343, 0.999, 0.0139], ["N", 0.6637, 0.1626, 0.0132], ["N", 0.8333, 0.4906, 0.0124], ["N", 0.0009, 0.8305, 0.0169], ["N", 0.0031, 0.33, 0.0121], ["Ga", 0.1658, 0.6664, 0.057], ["Ga", 0.333, 0.9985, 0.0574], ["Ga", 0.1663, 0.1668, 0.0572], ["Ga", 0.3331, 0.4991, 0.0572], ["Ga", 0.5019, 0.8333, 0.0576], ["Ga", 0.4997, 0.3334, 0.0566], ["Ga", 0.6665, 0.6672, 0.0577], ["Ga", 0.8329, 0.9999, 0.0566], ["Ga", 0.6667, 0.1666, 0.0564], ["Ga", 0.8334, 0.4973, 0.0563], ["Ga", 0.0006, 0.8337, 0.0585], ["Ga", 0.0006, 0.3328, 0.0558], ["N", 0.0, 0.5, 0.0712], ["N", 0.1667, 0.8333, 0.0712], ["N", 0.0, 0.0, 0.0712], ["N", 0.1667, 0.3333, 0.0712], ["N", 0.3333, 0.6667, 0.0712], ["N", 0.3333, 0.1667, 0.0712], ["N", 0.5, 0.5, 0.0712], ["N", 0.6667, 0.8333, 0.0712], ["N", 0.5, 0.0, 0.0712], ["N", 0.6667, 0.3333, 0.0712], ["N", 0.8333, 0.6667, 0.0712], ["N", 0.8333, 0.1667, 0.0712], ["Ga", 0.0, 0.5, 0.1142], ["Ga", 0.1667, 0.8333, 0.1142], ["Ga", 0.0, 0.0, 0.1142], ["Ga", 0.1667, 0.3333, 0.1142], ["Ga", 0.3333, 0.6667, 0.1142], ["Ga", 0.3333, 0.1667, 0.1142], ["Ga", 0.5, 0.5, 0.1142], ["Ga", 0.6667, 0.8333, 0.1142], ["Ga", 0.5, 0.0, 0.1142], ["Ga", 0.6667, 0.3333, 0.1142], ["Ga", 0.8333, 0.6667, 0.1142], ["Ga", 0.8333, 0.1667, 0.1142], ["N", 0.1667, 0.6667, 0.1283], ["N", 0.3333, 1.0, 0.1283], ["N", 0.1667, 0.1667, 0.1283], ["N", 0.3333, 0.5, 0.1283], ["N", 0.5, 0.8333, 0.1283], ["N", 0.5, 0.3333, 0.1283], ["N", 0.6667, 0.6667, 0.1283], ["N", 0.8333, 1.0, 0.1283], ["N", 0.6667, 0.1667, 0.1283], ["N", 0.8333, 0.5, 0.1283], ["N", 0.0, 0.8333, 0.1283], ["N", 1.0, 0.3333, 0.1283], ["Ga", 0.1667, 0.6667, 0.1713], ["Ga", 0.3333, 1.0, 0.1713], ["Ga", 0.1667, 0.1667, 0.1713], ["Ga", 0.3333, 0.5, 0.1713], ["Ga", 0.5, 0.8333, 0.1713], ["Ga", 0.5, 0.3333, 0.1713], ["Ga", 0.6667, 0.6667, 0.1713], ["Ga", 0.8333, 1.0, 0.1713], ["Ga", 0.6667, 0.1667, 0.1713], ["Ga", 0.8333, 0.5, 0.1713], ["Ga", 0.0, 0.8333, 0.1713], ["Ga", 1.0, 0.3333, 0.1713], ["N", 0.0, 0.5, 0.1854], ["N", 0.1667, 0.8333, 0.1854], ["N", 0.0, 0.0, 0.1854], ["N", 0.1667, 0.3333, 0.1854], ["N", 0.3333, 0.6667, 0.1854], ["N", 0.3333, 0.1667, 0.1854], ["N", 0.5, 0.5, 0.1854], ["N", 0.6667, 0.8333, 0.1854], ["N", 0.5, 0.0, 0.1854], ["N", 0.6667, 0.3333, 0.1854], ["N", 0.8333, 0.6667, 0.1854], ["N", 0.8333, 0.1667, 0.1854], ["Ga", 0.0, 0.5, 0.2284], ["Ga", 0.1667, 0.8333, 0.2284], ["Ga", 0.0, 0.0, 0.2284], ["Ga", 0.1667, 0.3333, 0.2284], ["Ga", 0.3333, 0.6667, 0.2284], ["Ga", 0.3333, 0.1667, 0.2284], ["Ga", 0.5, 0.5, 0.2284], ["Ga", 0.6667, 0.8333, 0.2284], ["Ga", 0.5, 0.0, 0.2284], ["Ga", 0.6667, 0.3333, 0.2284], ["Ga", 0.8333, 0.6667, 0.2284], ["Ga", 0.8333, 0.1667, 0.2284], ["N", 0.1667, 0.6667, 0.2425], ["N", 0.3333, 1.0, 0.2425], ["N", 0.1667, 0.1667, 0.2425], ["N", 0.3333, 0.5, 0.2425], ["N", 0.5, 0.8333, 0.2425], ["N", 0.5, 0.3333, 0.2425], ["N", 0.6667, 0.6667, 0.2425], ["N", 0.8333, 1.0, 0.2425], ["N", 0.6667, 0.1667, 0.2425], ["N", 0.8333, 0.5, 0.2425], ["N", 0.0, 0.8333, 0.2425], ["N", 1.0, 0.3333, 0.2425], ["H", 0.3333, 1.0, 0.2649], ["H", 0.1667, 0.1667, 0.2649], ["H", 0.3333, 0.5, 0.2649], ["H", 0.5, 0.8333, 0.2649], ["H", 0.6667, 0.6667, 0.2649], ["H", 0.6667, 0.1667, 0.2649], ["H", 0.8333, 0.5, 0.2649], ["H", 0.0, 0.8333, 0.2649], ["H", 1.0, 0.3333, 0.2649], ["Lu", 0.1872, 0.8363, 0.8522], ["Lu", 0.8362, 0.9961, 0.9326], ["O", 0.8183, 0.3732, 0.7408], ["O", 0.3988, 0.6194, 0.7998], ["B", 0.6161, 0.2305, 0.8168], ["Lu", 0.6508, 0.4761, 0.8123], ["O", 0.3419, 0.9114, 0.7704], ["O", 0.874, 0.2331, 0.71], ["O", 0.1451, 0.751, 0.8092], ["O", 0.0322, 0.6463, 0.6512], ["O", 0.6115, 0.2975, 0.9586], ["Lu", 0.345, 0.484, 0.8346], ["O", 0.4726, 0.3477, 0.7267], ["B", 0.2462, 0.9024, 0.7492], ["B", 0.3553, 0.89, 0.8985], ["O", 0.6668, 0.9281, 0.7629], ["O", 0.5296, 0.4818, 0.6572], ["O", 0.8097, 0.1466, 0.9585], ["Lu", 0.8935, 0.8908, 0.8696], ["O", 0.4136, 0.7114, 0.7454], ["Lu", 0.7016, 0.4897, 0.7381], ["O", 0.6737, 0.2932, 0.8972], ["O", 0.0519, 0.5154, 0.9573], ["O", 0.7057, 0.0366, 0.9036], ["O", 0.8959, 0.4087, 0.6588], ["B", 0.4348, 0.3453, 0.7553], ["O", 0.8604, 0.6898, 0.9643], ["Lu", 0.1866, 0.0053, 0.9257], ["B", 0.8972, 0.8822, 0.6665], ["B", 0.7992, 0.0433, 0.7613], ["B", 0.6928, 0.4216, 0.9046], ["O", 0.8347, 0.5644, 0.7828], ["O", 0.2298, 0.4228, 0.8855], ["O", 0.9938, 0.0751, 0.842], ["O", 0.8539, 0.9071, 0.6926], ["O", 0.1129, 0.8201, 0.9603], ["O", 0.218, 0.3429, 0.9585], ["Lu", 0.5013, 0.9424, 0.7372], ["Lu", 0.9857, 0.787, 0.7966], ["B", 0.9758, 0.82, 0.9534], ["O", 0.4797, 0.8164, 0.6981], ["O", 0.4052, 0.804, 0.9173], ["O", 0.1846, 0.5376, 0.8464], ["Lu", 0.3469, 0.1626, 0.8103], ["Lu", 0.5769, 0.8581, 0.8796], ["B", 0.3864, 0.6615, 0.7144], ["O", 0.463, 0.3528, 0.8383], ["O", 0.5737, 0.2609, 0.7903], ["O", 0.1101, 0.5418, 0.8969], ["O", 0.5312, 0.653, 0.8533], ["Lu", 0.2609, 0.6792, 0.784], ["O", 0.3183, 0.2368, 0.7672], ["O", 0.8374, 0.1366, 0.6545], ["O", 0.2017, 0.8319, 0.9015], ["Lu", 0.9881, 0.1456, 0.6849], ["Lu", 0.7117, 0.1994, 0.6758], ["O", 0.1437, 0.2861, 0.7207], ["O", 0.7165, 0.8763, 0.843], ["Lu", 0.2156, 0.5017, 0.9352], ["O", 0.722, 0.8023, 0.9008], ["O", 0.8153, 0.5377, 0.9106], ["O", 0.5938, 0.7988, 0.6552], ["O", 0.5752, 0.4371, 0.9057], ["Lu", 0.323, 0.349, 0.6914], ["Lu", 0.6992, 0.6503, 0.9317], ["O", 0.4391, 0.574, 0.7053], ["B", 0.2271, 0.0559, 0.6726], ["Lu", 0.204, 0.7554, 0.6859], ["Lu", 0.1678, 0.2045, 0.8738], ["B", 0.0875, 0.1189, 0.8198], ["O", 0.424, 0.0351, 0.9082], ["O", 0.7461, 0.3367, 0.826], ["O", 0.1005, 0.0356, 0.7989], ["O", 0.1942, 0.9251, 0.6614], ["O", 0.3069, 0.1255, 0.962], ["O", 0.9158, 0.0382, 0.7569], ["Lu", 0.0243, 0.6437, 0.9241], ["Lu", 0.6579, 0.6944, 0.6905], ["O", 0.5289, 0.4613, 0.7725], ["Lu", 0.1204, 0.0929, 0.7464], ["O", 0.5164, 0.1275, 0.8335], ["O", 0.9929, 0.9565, 0.9618], ["O", 0.8282, 0.7484, 0.6549], ["O", 0.6232, 0.3235, 0.6552], ["B", 0.7786, 0.229, 0.7336], ["O", 0.3495, 0.7494, 0.6535], ["O", 0.5218, 0.5258, 0.9605], ["O", 0.4844, 0.9469, 0.9606], ["O", 0.1202, 0.8913, 0.7555], ["O", 0.6903, 0.823, 0.9588], ["O", 0.9645, 0.8106, 0.9215], ["O", 0.7071, 0.6818, 0.7359], ["O", 0.1612, 0.3185, 0.6596], ["B", 0.4195, 0.8181, 0.9476], ["O", 0.6393, 0.1476, 0.7216], ["O", 0.9695, 0.785, 0.8445], ["O", 0.0208, 0.0557, 0.9018], ["O", 0.2541, 0.0577, 0.853], ["O", 0.085, 0.4924, 0.7702], ["O", 0.1787, 0.0853, 0.6983], ["B", 0.9631, 0.5371, 0.6716], ["O", 0.9983, 0.998, 0.6522], ["Lu", 0.4298, 0.3232, 0.9425], ["B", 0.1686, 0.503, 0.875], ["B", 0.6409, 0.7386, 0.8353], ["Lu", 0.5794, 0.6973, 0.7687], ["O", 0.2425, 0.606, 0.7085], ["B", 0.4936, 0.8395, 0.6658], ["Lu", 0.0592, 0.4316, 0.7254], ["O", 0.8058, 0.1766, 0.7624], ["O", 0.3883, 0.8698, 0.8688], ["O", 0.3141, 0.2099, 0.9039], ["O", 0.2907, 0.9039, 0.7209], ["O", 0.3221, 0.1768, 0.6577], ["O", 0.9974, 0.571, 0.7003], ["B", 0.6187, 0.4346, 0.6677], ["Lu", 0.47, 0.202, 0.8749], ["O", 0.6831, 0.6897, 0.8113], ["Lu", 0.8774, 0.3917, 0.786], ["Lu", 0.6358, 0.1408, 0.9323], ["O", 0.6988, 0.5061, 0.6908], ["O", 0.3535, 0.6907, 0.9618], ["O", 0.5359, 0.9892, 0.6583], ["O", 0.1992, 0.2564, 0.8229]]}, "definitions": "The barrier for holes is the channel's valence edge less the insulator's, and that for electrons is the insulator's conduction edge less the channel's. By our own rule, the glass's valence edge passes over one filled level for every 20 anions, which in oxides usually puts it 0.2 to 0.7 eV under the highest, and with nitrogen can put it further. Its conduction edge passes over up to as many empty levels that are spread over fewer than ten atoms.", "run_times": ["r²SCAN and HSE06 on the channel's crystal (4 atoms): 11 s on 16 vCPUs (Intel Xeon).", "melt, quench and vibrations of the glass with PET-MAD, 6 runs (110 atoms): 1,332 to 1,595 s each on 4 vCPUs (Intel Xeon).", "r²SCAN relaxation of the glass in the DFT code, 6 runs (110 atoms): 280 to 858 s each on 16 vCPUs (AMD EPYC, Intel Xeon).", "levels of the glass in the DFT code, once with HSE06 and twice with dielectric-dependent PBE0, 6 runs (110 atoms): 381 to 965 s each on 16 vCPUs (AMD EPYC).", "melt and quench of the insulator on the channel with PET-MAD, 10 runs (292 atoms): 625 to 1,617 s each on 16 vCPUs (AMD EPYC, Intel Xeon).", "r²SCAN relaxation of the stack in the DFT code, 10 runs (382 atoms): 405 to 1,463 s each on 16 vCPUs (AMD EPYC, Intel Xeon)."]}